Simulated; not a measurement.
{"film": "amorphous Sn–Zn oxide (Sn:Zn = 1:1)", "defect": "one H in an oxygen vacancy", "series": "Single H atoms in oxygen vacancies in amorphous Sn–Zn oxide (Sn:Zn = 1:1), from site to site", "method": "Plane-wave PAW DFT in our DFT code, at the one k-point (¼, ¼, ¼) and at the film's own fixed lattice. r²SCAN found the structures, with the middle of a smooth cutoff at 330 eV in the searches and then at 540 eV. HSE06, DD-PBE0 and HISS are single points at those structures, at 510 eV. DD-PBE0 has 1/ε∞ = 0.263 of exact exchange, by the film's calculated ε∞, and HISS is a double range-separated hybrid. An even number of electrons was relaxed without spin, and then tested for a lower magnetic state in r²SCAN, but in the hybrids only at saddles with a narrow gap. \"HSE06, relaxed\" is no single point, but has each structure converged again in HSE06. At each charge DFT relaxed starting structures about the site, and for a full shell that stayed there a learned potential proposed more. The lowest form at the site was taken, which needn't be the lowest in the cell. Where hops were searched, it then settled, step by step, into any lower minimum that it reaches with its electrons kept, either over less than 0.2 eV or, if that minimum is no hop away, by a way no higher than its lowest hop. Values are for the settled form unless they say otherwise. Only forms with the H on metal were searched, and a hydroxyl beside trapped electrons may lie lower, as one did by 1.1 eV in r²SCAN in a cell of amorphous SnO₂. Further electrons count as the defect's if a metal within 4.2 Å of the H has a good share of them, so their trap may be a new bond beside it. Some starts at −1 moved metals, an O or the H by 1 to 3 Å to make room for one, and how fast such a form arises is unknown. The learned potential followed up only the first round of those starts, and only where that gave a new or lower form. A formation energy has the Fermi level at the conduction edge, counts O from ½O₂ and H from ½H₂ at rest, and has Kumagai and Oba's correction for a charge's images. A level (q/q′) is the Fermi level at which those charges tie. Levels are counted from the same method's conduction edge in the perfect cell, with its atoms at rest, so a negative one is in the gap and a positive one in the band. That edge is at Γ, from a 2×2×2 mesh. Electrons that spread over more than a quarter of the atoms are the band's, and give no value. Atoms' shares and charges, lengths and harmonic wavenumbers are r²SCAN's. A free energy adds the ideal gas and three modes for each atom that comes or goes, and no other change in the film's vibrations or edges. To see whether the glass itself had relaxed, each full shell's form was undone, with any missing O put back in the best of up to 25 holes. A form one hop away wasn't, and may include such a gain. It's the end of one of the lowest few hops, and others may end lower. A metal counts as bonded to O and to H within 2.6 and 2.35 Å for Sn and 2.5 and 2.25 Å for Zn. A bond to O is broken or made if it passes that by 0.15 Å on both sides. Coordinates are in Å from the O, the vacant site, the H or the middle of two H.", "film's_making": "The film is modelled by 6 cubic and periodic cells of 155 atoms, with no surface and no hydrogen of their own. They're fully oxidised (Sn at +4, Zn at +2), so no cation dopes them, and they have no carriers. A learned potential cooled each from a melt, at 30 K/ps from 1,900 to 700 K, at no pressure. Its cations began mixed at random, and cells so small can't show whether they would separate. r²SCAN relaxed the cells to zero pressure, though a cube keeps a shear stress, mostly of 1 to 2 GPa, and aged them: it put a vacancy (neutral, and +2) or a proton at each O, or a hydride beside each metal atom, relaxed, undid that and relaxed again, and kept forms that were over 0.04 eV lower with no O–O or metal–metal bond. A wider search can still find lower ones. A sputtered or ALD film isn't made so, and its structure may differ.", "known_errors": "A random sample of defects was repeated, across some tens of amorphous oxides of In or Sn with various other cations. At the same structures, 34 r²SCAN levels differed in VASP by 0.03 eV, and 70 formation energies by 0.05 (root mean squares; 2 and 4% of the gap). From each method's conduction edge, 136 levels lay on average 0.53 eV higher in r²SCAN than in the RPA with G₀W₀'s edge, and 0.38 higher in HSE06 (20 and 14% of G₀W₀'s gap). DD-PBE0's and HISS's differed from the RPA's by 2 and 4% of it (root mean squares), though their gaps are 19 and 23% wider. None of those was a one-electron level, or that of a hydroxyl's own search. The following tests are of the same methods in amorphous In–Ga–Zn oxides, and not in this film. At 34 sites r²SCAN's search was repeated with twice the effort and another seed. Of their 60 forms, 49 kept their energy within 0.05 eV. Seven came out lower, by up to 0.4 eV (about 30% of r²SCAN's gap), and four higher, by up to 0.75. Forms in five compositions were relaxed again in cells eight times as large, in r²SCAN at the lower cutoff and with no new search. Some bare vacancies then gave their electrons to the band, and fell by 0.4 to 1.5 eV (30% of r²SCAN's gap or more), so the small cell can hold forms that a film wouldn't. They were all three neutral ones whose filled level lay within 0.3 eV of the conduction edge, three of 13 from there to 0.7, and seven of nine at +1 within 0.6, but none of 13 deeper forms. With electrons kept at the defect, 39 levels moved by 0.05 eV (root mean square; 4% of that gap), and 81 formation energies by 0.06, but 20 others, in which more than five atoms move over 0.5 Å, by 0.18 (15%). Those tests were made before starts that rearrange the film were added at −1. With about twice the starts, that form's energy then stayed within 0.05 eV at 11 of 16 sites, fell at two, by up to 0.7 eV (about half of r²SCAN's gap), and rose at three, by up to 0.5. In cells eight times as large, 20 forms with two electrons trapped beside one H were relaxed again too. Five of the nine whose filled level lay over r²SCAN's conduction edge or within 0.3 eV of it gave them to the band, but none of 11 deeper ones. With their electrons kept, their levels moved by 0.05 eV (root mean square; 3% of r²SCAN's gap).", "lab_check": "Nothing that this method gives for defects in this film has been checked against measurements. Against six measured amorphous oxides with Sn or Mg, HSE06's gaps were on average 31% too narrow, and HISS's and DD-PBE0's 12 and 15% off (root mean squares). What follows is of the same method in oxides of In, Ga and Zn alone. We found no measured thermodynamic level or formation energy of this defect in an amorphous film, so those and their trends with composition are unchecked. In crystalline ZnO, r²SCAN makes H on an O site a shallow donor, as is observed. Five of hydrogen's harmonic wavenumbers in crystalline ZnO and In₂O₃ were 5.3% from measured ones in r²SCAN (root mean square, with the stretches' anharmonicity taken out), which just misses our bar of 5%. This defect's two were 8% low and 5% high. HSE06's gap of amorphous InGaZnO₄ is 21% under measured ones, and DD-PBE0's and HISS's are 8 to 9% over.", "cell": {"atoms": "Sn31 Zn31 O93", "side_Å": 12.45, "film's_density_g/cm³": 6.2}, "site": "cell 3, site 106 (Sn2Zn), an O that was chosen at random, apart from its cell's others", "that_O_in_the_perfect_film": {"its_metals_(and_how_many_O_each_has)": "Zn at 1.88 Å (4 O), Sn at 2.00 Å (5 O), Sn at 2.03 Å (6 O)", "Bader_charge_e": -1.29, "electron's_potential_energy_over_the_mean_at_O_eV": -0.54, "atoms_within_3.5_Å_xyz": "O 0.00 0.00 0.00; Zn 0.40 1.06 1.51; Sn 0.43 -1.95 0.03; Sn -1.24 1.00 -1.26; O -1.46 2.05 0.59; O -1.47 -2.46 -0.40; O -1.10 -0.53 -2.67; O 2.41 -1.68 0.13; O 1.76 -0.11 2.45; O 1.87 0.45 -2.34; O 0.05 2.63 -1.68; O 0.70 -2.42 -1.97; O 0.14 -2.62 1.89; O -3.20 0.46 -0.87; Zn 0.76 -0.71 -3.25"}, "cell's_gap_eV": {"r²SCAN": 1.31, "HSE06": 2.4, "DD-PBE0": 3.23, "HISS": 3.36, "HSE06, relaxed": 2.47}, "calculated_static_permittivity_in_the_correction": 13.5, "charges": [{"charge": "+1", "starting_structures": "28", "hydrogen_is": "H on metal", "hydrogen": [{"nearest_O_Å": 2.31, "its_metals": "Sn at 1.76 Å (5 O), Sn at 2.19 Å (5 O)", "Bader_charge_e": -0.42}], "from_the_chosen_site_Å": 0.52, "film's_change": {"furthest_move": "O by 1.31 Å", "move_over_0.5_Å": "2 O and 1 Zn", "bonds_broken": "2 Sn–O and 2 Zn–O", "bonds_made": "1 Sn–O and 2 Zn–O"}, "atoms_within_3.5_Å_xyz": "H 0.00 0.00 0.00; Sn -1.24 0.88 -0.89; Sn 0.53 -2.01 0.69; Zn 0.19 1.21 1.92; O 0.85 -0.52 2.08; O -1.44 1.89 1.09; O 1.85 0.34 -1.88; O -1.08 -0.63 -2.36; O -1.40 -2.31 0.15; O 0.04 2.55 -1.18; O 0.75 -2.43 -1.41; Zn 0.81 -0.80 -2.89; O -3.18 0.37 -0.39; O 2.54 -1.95 0.56; Zn 3.10 -0.85 -0.94", "H's_wavenumbers_cm⁻¹": [1711, 805, 651], "formation_energy_eV": {"r²SCAN": 3.1, "HSE06": 3.13, "DD-PBE0": 3.51, "HISS": 3.83, "HSE06, relaxed": 3.17}, "of_which_the_images'_correction_in_r²SCAN_eV": 0.12, "a_lower_form_one_hop_away": {"hop": "from H on metal to a hydroxyl", "barrier_in_r²SCAN_eV": 0.72, "formation_energy_eV": {"r²SCAN": 2.59, "HSE06": 2.57, "DD-PBE0": 2.98, "HISS": 3.5, "HSE06, relaxed": 2.6}}, "to_add_for_a_free_energy_eV": {"for its O, against 0.2 bar of O₂": {"100 °C": -0.4}, "for its H, against 0.05 bar of H₂": {"100 °C": 0.31}, "note": "Those two gases can't be in equilibrium together. In H₂, water sets a far lower potential for O, which wasn't calculated."}}, {"charge": "0", "starting_structures": "10, of which 6 gave electrons to the conduction band", "hydrogen_is": "H on metal", "hydrogen": [{"nearest_O_Å": 2.443, "its_metals": "Zn at 1.59 Å (3 O), Zn at 1.74 Å (4 O)", "Bader_charge_e": -0.39}], "trapped_electrons": {"of_the_highest_filled_level": "Sn with 5 O has 26% (and gains 0.55 e)"}, "from_the_chosen_site_Å": 2.29, "film's_change": {"furthest_move": "O by 1.50 Å", "move_over_0.5_Å": "3 O and 2 Zn", "bonds_broken": "2 Sn–O and 2 Zn–O", "bonds_made": "1 Sn–O and 3 Zn–O"}, "trapped_electrons'_Kohn–Sham_level_eV": {"r²SCAN": -0.04, "HSE06": -0.56, "DD-PBE0": -1.31, "HISS": -1.13, "HSE06, relaxed": -0.65}, "formation_energy_eV": {"r²SCAN": 4.39, "HSE06": 4.37, "DD-PBE0": 4.41, "HISS": 4.88, "HSE06, relaxed": 4.36}}, {"charge": "−1", "starting_structures": "75, of which 31 gave electrons to the conduction band, 5 trapped their charge elsewhere in the film and 4 went to another place or bonding", "hydrogen_is": "H on metal", "hydrogen": [{"nearest_O_Å": 2.448, "its_metals": "Zn at 1.59 Å (3 O), Zn at 1.71 Å (4 O)", "Bader_charge_e": -0.4}], "trapped_electrons": {"of_the_highest_filled_level": "Sn with 5 O has 15% (and gains 0.78 e), Sn with 5 O has 9% (and gains 0.40 e)", "closest_of_those_metals": "Sn–Sn at 3.06 Å, against 3.63 in the perfect film"}, "from_the_chosen_site_Å": 2.42, "film's_change": {"furthest_move": "O by 1.24 Å", "move_over_0.5_Å": "3 O and 2 Zn", "bonds_broken": "2 Sn–O and 2 Zn–O", "bonds_made": "1 Sn–O and 3 Zn–O"}, "atoms_within_3.5_Å_xyz": "H 0.00 0.00 0.00; Zn -1.01 -0.13 1.22; Zn 0.18 1.47 -0.85; O 1.79 1.54 0.65; O -1.61 0.88 -1.64; O 0.15 -1.35 -2.40; O -0.85 -1.98 1.77; O 2.03 -1.08 1.79; O -0.78 0.77 2.86; O -2.96 0.22 0.75; O 2.56 -0.93 -1.40; Sn 3.07 0.05 0.34; Zn 0.82 1.77 2.43; Sn -2.75 -0.92 -1.21; Zn 1.38 -2.50 -1.40; O 1.42 1.51 -2.44", "H's_wavenumbers_cm⁻¹": [1709, 1017, 746], "trapped_electrons'_Kohn–Sham_level_eV": {"r²SCAN": -0.36, "HSE06": -1.03, "DD-PBE0": -1.8, "HISS": -1.64, "HSE06, relaxed": -1.1}, "formation_energy_eV": {"r²SCAN": 4.51, "HSE06": 4.24, "DD-PBE0": 3.93, "HISS": 4.39, "HSE06, relaxed": 4.18}, "of_which_the_images'_correction_in_r²SCAN_eV": 0.09, "to_add_for_a_free_energy_eV": {"for its O, against 0.2 bar of O₂": {"100 °C": -0.4}, "for its H, against 0.05 bar of H₂": {"100 °C": 0.33}, "note": "Those two gases can't be in equilibrium together. In H₂, water sets a far lower potential for O, which wasn't calculated."}}], "level_(+1/−1)_from_the_conduction_edge_eV": {"r²SCAN": 0.7, "HSE06": 0.56, "DD-PBE0": 0.21, "HISS": 0.28, "HSE06, relaxed": 0.5}, "that_level_with_the_lower_forms_one_hop_away_eV": {"r²SCAN": 0.96, "HSE06": 0.84, "DD-PBE0": 0.47, "HISS": 0.45, "HSE06, relaxed": 0.79}, "stable_charge_at_the_conduction_edge,_before_any_hop": {"r²SCAN": "+1", "HSE06": "+1", "DD-PBE0": "+1", "HISS": "+1", "HSE06, relaxed": "+1"}, "those_methods_agree_on_it": true, "formation_energy_of_this_site's_vacancy_with_no_H,_before_any_settling_elsewhere,_by_charge_eV": {"+2": {"r²SCAN": 3.13, "HSE06": 3.33, "DD-PBE0": 4.09, "HISS": 4.57, "HSE06, relaxed": 3.42}, "0": {"r²SCAN": 3.28, "HSE06": 3.1, "DD-PBE0": 3.15, "HISS": 3.62, "HSE06, relaxed": 3.1}}, "energy_of_filling_it_from_H₂,_for_each_H,_with_electrons_at_the_conduction_edge_eV": {"from charge 0 to +1": {"r²SCAN": -0.18, "HSE06": 0.02, "DD-PBE0": 0.36, "HISS": 0.21, "HSE06, relaxed": 0.07}, "from charge +2 to +1": {"r²SCAN": -0.02, "HSE06": -0.2, "DD-PBE0": -0.58, "HISS": -0.74, "HSE06, relaxed": -0.24}}, "notes": ["At charge 0, in r²SCAN and HSE06, the highest filled level lies over the conduction edge or within 0.6 eV of it, so in a larger cell the band may take its electrons.", "At charge −1, a start whose charge was trapped further off, and so doesn't count as this defect's, lay 0.3 eV lower in the search."], "note_on_the_runs": "A run of rough relaxations has up to four, with the time of all and the steps of the longest.", "run_times": ["rough r²SCAN relaxations of a search, in our DFT code, 53 runs (155 atoms): 97 to 841 s each on 4 vCPUs (AMD EPYC, Intel Xeon).", "relaxations with a learned potential, and not DFT, 2 runs (155 atoms): 6 to 8 s each on one shared H100.", "r²SCAN relaxation and single point, in our DFT code, 4 runs (155 atoms): 319 to 544 s each on 8 vCPUs (Intel Xeon).", "single points in HSE06, DD-PBE0, HISS, with the search for lower states, in our DFT code, 4 runs (155 atoms): 41 to 115 s each on one H100.", "HSE06 relaxation and single point, in our DFT code, 4 runs (155 atoms): 20 to 70 s each on one H100.", "r²SCAN force constants by finite differences, in our DFT code, 3 runs (155 atoms): 273 to 367 s each on 8 vCPUs (AMD EPYC, Intel Xeon).", "the molecule O₂ in each method, in our DFT code (2 atoms): 215 s on 8 vCPUs (AMD EPYC).", "the molecule H₂ in each method, in our DFT code (2 atoms): 148 s on 8 vCPUs (AMD EPYC).", "single points in r²SCAN, HSE06, DD-PBE0, HISS, with the search for lower states, in our DFT code (155 atoms): 1,880 s on 32 vCPUs (AMD EPYC).", "single points in HSE06, with the search for lower states, in our DFT code (155 atoms): 1,875 s on 32 vCPUs (Intel Xeon)."]}